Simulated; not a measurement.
{"formula": "BeO", "space_group": "F-43m", "property": "Bader charges", "method": {"name": "r²SCAN, with Bader's analysis of the density", "program": "our DFT code", "known_error": "In our tests on over 100 crystals, our DFT code's and VASP's mean charges of an element differed by 0.01 e in the median, and by about 0.3 e at most, in perchlorates, where our DFT code's match a calculation with all the electrons."}, "notes": ["A Bader charge is not an oxidation state: in a salt it's usually smaller, and in an alloy it also counts how the atoms share the space.", "Our own script averages the atoms' charges, and gives any maximum of the density on a bond between two like atoms of a non-metal or metalloid to those atoms.", "The remaining notes are on the crystal's structure and ground state.", "The gap in r²SCAN is typically 20 to 30% too narrow, by our tests."], "caution": "The crystal's structure or ground state is in some doubt; see the notes after the results.", "structure": {"cell": {"a": 3.796}, "sites": [["Be", "4a", 0, 0, 0], ["O", "4c", 0.25, 0.25, 0.25]], "relaxed_in": "r²SCAN", "starting_structure": "a calculated one from the Alexandria database"}, "values": {"mean_charges_e": {"Be": 1.75, "O": -1.75}, "mean_basin_volumes_Å3": {"Be": 1.4, "O": 12.3}}, "ground_state": {"method": "r²SCAN", "program": "our DFT code", "energy_above_hull_meV_per_atom": 7, "magnetic_order": "none"}, "notes_on_the_results": {"notes": ["The remaining notes are on the crystal's structure and ground state.", "The crystal lies 7 meV per atom above another structure of this formula, a measured one (COD 9008861) in space group P6_3mc."]}, "run_times": {"this_property": ["Our DFT code, r²SCAN single point with Bader charges (2 atoms, 14×14×14 k-mesh): 2 s on 4 vCPUs (AMD EPYC)."]}}